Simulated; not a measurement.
{"formula": "FeBeSi", "space_group": "Fdd2", "property": "electric field gradients and quadrupole couplings", "method": {"name": "r²SCAN", "program": "dft", "known_error": "In our tests on 74 crystals, 83 quadrupole couplings of various elements lay typically 10% from the measured ones, and within 25% four times in five, though small ones can be far off."}, "notes": ["The gradients are for atoms at rest. Vzz is the tensor's principal value of largest size. A coupling is the size of eQVzz/h, for the isotope's tabulated quadrupole moment Q (Stone, IAEA, INDC(NDS)-0833, 2021).", "The remaining notes are on the crystal's structure and ground state.", "In an intermetallic compound, boride, carbide or silicide of a transition metal, the gap in r²SCAN can be too wide as well as too narrow."], "structure": {"cell": {"a": 4.142, "b": 7.776, "c": 7.131}, "sites": [["Fe", "8a", 0, 0, 0], ["Be", "8a", 0, 0, 0.3263], ["Si", "8a", 0, 0, 0.6627]], "relaxed_in": "r²SCAN", "starting_structure": "a calculated one from the Alexandria database"}, "values": {"sites": {"Fe": {"Vzz_1e21_V_per_m2": -3.74, "asymmetry": 0.5}, "Be": {"Vzz_1e21_V_per_m2": -0.3, "asymmetry": 0.35, "Vzz_axis": "at 20° to its shortest bond (to Fe)", "isotope": "9Be", "quadrupole_coupling_size_MHz": 0.389, "highest_NQR_line_MHz": 0.198}, "Si": {"Vzz_1e21_V_per_m2": -3.07, "asymmetry": 0.27}}}, "ground_state": {"method": "r²SCAN", "program": "dft", "energy_above_hull_meV_per_atom": 0, "magnetic_order": "none"}, "run_times": {"this_property": ["r²SCAN single point with electric field gradients (6 atoms, 9×9×9 k-mesh): 11 s on 4 vCPUs (Intel Xeon)."]}}